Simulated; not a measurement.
{"conductor": "Mo (bcc)", "grain_boundary": "asymmetric 52.2° boundary (3 -4 0)/(2 -11 10) (Σ75)", "guest": "C", "series": ["One C atom in each repeat of the asymmetric 52.2° boundary (3 -4 0)/(2 -11 10) (Σ75) of Mo (bcc)"], "method_of_the_energies": "Plane-wave PAW DFT in our DFT code, at 0 K, without vibrations or spin–orbit coupling. The periodic cell has 296 atoms, and two boundaries about 16 Å apart, which an inversion makes alike. r²SCAN relaxed its atoms (to 0.015 eV/Å, on a coarser mesh, and without the program's test for saddles) and its third vector. The energies are single points on a mesh of 14 k-points in the whole zone, in a single layer along the normal, with a Gaussian smearing of 0.15 eV extrapolated to none, and with the search for lower electronic states on. Those in PBEsol and RPBE are on r²SCAN's structures, scaled evenly to each method's own bulk volume. The plane waves fade out smoothly around 540 eV in r²SCAN, 510 eV in PBEsol and 510 eV in RPBE. The segregation energy is the cost of moving the guest to the boundary from the perfect crystal, so a negative one favours the boundary. In the perfect crystal the guest has the lowest of 2 forms that r²SCAN relaxed, in holes that a learned potential proposed or in an atom's place. That cell is fixed, and has 144 sites and 64 k-points. Any of the host's atoms that are gained or lost count at the bulk's energy. The clean boundary has the same cutoffs and k-points.", "method_of_the_resistance": "Landauer transmission at zero bias between two semi-infinite perfect crystals, from plane-wave PAW DFT in our DFT code, in r²SCAN, PBEsol and LAK (the meta-GGA of Lebeda, Aschebrock and Kümmel), all on one structure. The junction's potential comes from a slab of 437 atoms, with about 15 Å or more of each crystal, k-points that span 38 Å or more, a Gaussian smearing of 0.1 eV and no search for lower electronic states. Each crystal's potential comes from a bulk run of its own. The plane waves fade out smoothly around 540 eV in r²SCAN, 510 eV in PBEsol and 570 eV in LAK. The conductance per area, G, is averaged over the electrons' energies at 300 K, with the atoms at rest, and is summed over 32 inequivalent k-points in r²SCAN, on a fixed mesh of 10×6. With G₁ and G₂ the perfect crystals' ballistic conductances, the specific resistance is 1/G − (1/G₁ + 1/G₂)/2, a formula that takes the arriving electrons' directions to be randomised. 1 fΩ m² is 10⁻¹⁵ Ω m². The junction is one boundary of the periodic cell, cut midway to the next on each side, and not relaxed again. The program's second, refined self-consistent run was left out.", "structure_found_by": "The clean boundary is the lowest that r²SCAN relaxed after a search on learned potentials. The learned potential PET-MAD relaxed one C atom in each of 250 of the boundary's holes, which gave 140 unlike sites that lie within 4 Å of its plane and beside a disturbed atom. This series takes that potential's three lowest, and others spread evenly over its ranks. This one was number 26 from the lowest, and r²SCAN relaxed it, with no annealing. The guests repeat with the cell.", "tests": "For three lone O and C atoms at such boundaries in Ru and Cu, finer meshes at the boundary changed the segregation energy by at most 0.025 eV (2.5%). A finer sum over k-points, with 15 Å of each crystal in place of 11, changed the added resistance by at most 3% of itself. Thicker grains weren't tested with a guest. Without one, grains about 1.7 times as thick changed the resistance by 7% in MoSi2, by 4% in Cu and by under 2% in seven other conductors. On 15 ordered grain boundaries in 11 conductors, 25 Å of each crystal in the slab changed the resistance by at most 0.5%. As a second code, SIESTA with TBtrans repeated 21 of our smaller general boundaries and faults in PBEsol, on the same structures and by the same formula. Of those, 9 had guests, and all were drawn at random. Our DFT code's whole resistance differed from SIESTA's by a median 0.9%, and by at most 19%.", "lab_check": "We found no usable measurement of what a known amount of an impurity adds to a boundary's resistance. On elemental metals' clean boundaries this method missed its lab check, as in earlier studies, since real polycrystals resisted up to several times as much. These energies haven't been compared with measurements.", "geometry": {"chosen": "At random, from the boundaries with unlike planes on the two sides that fit a small periodic cell, are turned by over 15° and lie over 10° from a symmetric one, leaving out those near Σ3 to Σ11. It stands for a general boundary, but isn't a draw from a real film's.", "lower grain": {"plane": "(3 -4 0)", "along_x": "[0 0 -1]"}, "upper grain": {"plane": "(2 -11 10)", "along_x": "[-1 -2 -2]"}, "disorientation_deg": 52.2, "that_smallest_equivalent_rotation's_axis_from_the_boundary's_normal_deg": 90, "sigma": 75, "largest_strain_of_either_grain_in_the_plane_percent": 0.0, "r²SCAN_lattice_constants_A": [3.151, 3.151, 3.151]}, "guests_per_nm2": 0.67, "segregation_energy_eV": {"r²SCAN": -1.56, "PBEsol": -1.53, "RPBE": -1.44}, "resistance": {"r²SCAN": {"specific_resistance_fOhm_m2": 0.955, "conductance_per_fOhm_m2": 0.5544, "perfect_crystal's_ballistic_conductance_per_fOhm_m2": {"lower grain": 1.19, "upper grain": 1.17}, "percent_of_channels_reflected": {"lower grain": 53.3, "upper grain": 52.6}, "percent_that_must_reflect_for_want_of_a_channel_at_the_same_wavevector_of_this_cell": {"lower grain": 6.0, "upper grain": 4.0}, "change_in_the_resistance_on_every_other_k_point_percent": 0.0}, "PBEsol": {"specific_resistance_fOhm_m2": 0.912, "conductance_per_fOhm_m2": 0.5765, "perfect_crystal's_ballistic_conductance_per_fOhm_m2": {"lower grain": 1.22, "upper grain": 1.21}, "percent_of_channels_reflected": {"lower grain": 52.9, "upper grain": 52.2}, "percent_that_must_reflect_for_want_of_a_channel_at_the_same_wavevector_of_this_cell": {"lower grain": 5.0, "upper grain": 4.0}, "change_in_the_resistance_on_every_other_k_point_percent": 0.3}, "LAK": {"specific_resistance_fOhm_m2": 1.01, "conductance_per_fOhm_m2": 0.5288, "perfect_crystal's_ballistic_conductance_per_fOhm_m2": {"lower grain": 1.15, "upper grain": 1.13}, "percent_of_channels_reflected": {"lower grain": 53.8, "upper grain": 53.1}, "percent_that_must_reflect_for_want_of_a_channel_at_the_same_wavevector_of_this_cell": {"lower grain": 6.0, "upper grain": 4.0}, "change_in_the_resistance_on_every_other_k_point_percent": 0.2}}, "its_range_across_methods_as_percent_of_their_mean": 10.3, "resistivity_that_one_such_boundary_across_a_line_every_10_nm_would_add_uOhm_cm": {"r²SCAN": 9.55, "PBEsol": 9.12, "LAK": 10.1}, "the_clean_boundary": {"r²SCAN_energy_J_m2": 2.03, "specific_resistance_fOhm_m2": {"r²SCAN": 0.945, "PBEsol": 0.906, "LAK": 0.999}}, "added_resistance": {"fOhm_m2": {"r²SCAN": 0.01, "PBEsol": 0.006, "LAK": 0.012}, "as_percent_of_the_clean": {"r²SCAN": 1.1, "PBEsol": 0.7, "LAK": 1.2}, "agreement": "It's within our margin of 1.5% in every method.", "fOhm_m2_on_every_other_k_point": {"r²SCAN": 0.013, "PBEsol": 0.009, "LAK": 0.016}}, "the_boundary": {"about": "In r²SCAN, against the perfect crystal with as many atoms. An atom is disturbed if its dozen or so nearest neighbours lie, as a root mean square, over 0.27 Å from their places on either side. Those counts, the distances and the holes are of the host's atoms alone. A guest's neighbours reach to 1.25 times its shortest bond to another element, allowing for the atoms' sizes.", "guests": [{"height_over_the_boundary's_plane_A": -0.4, "neighbours_A": [["Mo", 2.02], ["Mo", 2.04], ["Mo", 2.15], ["Mo", 2.18], ["Mo", 2.19], ["Mo", 2.2]], "Voronoi_volume_A3": 9.8, "Bader_charge_e": -1.57}], "the_guest_in_the_bulk": {"sort": "an added atom", "neighbours_A": [["Mo", 1.95], ["Mo", 1.95], ["Mo", 2.18], ["Mo", 2.18], ["Mo", 2.18], ["Mo", 2.18]], "Voronoi_volume_A3": 9.2, "Bader_charge_e": -1.56}, "farthest_that_a_host_atom_moved_A": 0.29, "with_the_guests": {"repeat's_area_A2": 148.9, "excess_volume_A3_per_A2": 0.28, "disturbed_atoms_per_nm2": 31.6, "thickness_of_their_layer_A": 5.3, "change_in_pairs_within_3.8_A_per_nm2": {"Mo–Mo": -10.7}, "shortest_distances_A": {"Mo–Mo": {"here": 2.37, "in_the_bulk": 2.73}}, "roomiest_hole's_distance_to_its_atoms_A": {"here": 2.24, "in_the_bulk": 1.76}}, "clean": {"repeat's_area_A2": 148.9, "excess_volume_A3_per_A2": 0.23, "disturbed_atoms_per_nm2": 31.6, "thickness_of_their_layer_A": 5.2, "change_in_pairs_within_3.8_A_per_nm2": {"Mo–Mo": -7.4}, "shortest_distances_A": {"Mo–Mo": {"here": 2.39, "in_the_bulk": 2.73}}, "roomiest_hole's_distance_to_its_atoms_A": {"here": 2.23, "in_the_bulk": 1.76}}}, "structure": {"repeat_in_the_plane_A": [[9.4523, 0.0, 0.0], [-3.1508, 15.7539, 0.0]], "lower_crystal": {"fills_the_heights_below_A": -0.158, "vectors_A": [[-3.1508, 0.0, 0.0], [0.0, -15.7539, 0.0], [1.5754, -2.2055, 0.3151]], "atoms_A": [["Mo", 4.726, 7.877, 0.0]]}, "atoms_between_A": [["Mo", 4.726, 7.88, -0.004], ["Mo", -1.575, 7.877, 0.0], ["Mo", 1.575, 7.874, 0.004], ["Mo", 3.172, 5.679, 0.305], ["Mo", 6.321, 5.674, 0.308], ["Mo", 0.025, 5.675, 0.311], ["Mo", 1.605, 3.473, 0.611], ["Mo", 4.755, 3.47, 0.618], ["Mo", 7.908, 3.466, 0.627], ["Mo", 3.169, 1.258, 0.926], ["Mo", 0.013, 1.253, 0.938], ["Mo", 6.312, 1.254, 0.939], ["Mo", -1.587, 14.806, 1.262], ["Mo", 4.708, 14.806, 1.274], ["Mo", 1.564, 14.81, 1.274], ["Mo", -0.032, 12.616, 1.574], ["Mo", 6.259, 12.616, 1.581], ["Mo", 3.115, 12.605, 1.599], ["Mo", -1.615, 10.398, 1.884], ["Mo", 4.69, 10.402, 1.904], ["Mo", 1.547, 10.394, 1.904], ["Mo", -0.002, 8.177, 2.207], ["Mo", 6.282, 8.175, 2.21], ["Mo", 3.144, 8.18, 2.222], ["Mo", 7.908, 5.981, 2.534], ["Mo", 4.754, 5.992, 2.538], ["Mo", 1.605, 5.977, 2.54], ["Mo", 3.203, 3.805, 2.805], ["Mo", 0.047, 3.8, 2.814], ["Mo", 6.354, 3.805, 2.817], ["Mo", 1.618, 1.573, 3.089], ["Mo", 4.769, 1.57, 3.122], ["Mo", 7.902, 1.556, 3.122], ["Mo", -0.023, 15.121, 3.482], ["Mo", 6.268, 15.108, 3.488], ["Mo", 3.113, 15.113, 3.514], ["Mo", -1.637, 12.932, 3.771], ["Mo", 1.531, 12.959, 3.789], ["Mo", 4.667, 12.95, 3.813], ["Mo", -0.071, 10.751, 4.042], ["Mo", 6.218, 10.744, 4.08], ["Mo", 3.078, 10.717, 4.104], ["Mo", -1.62, 8.478, 4.34], ["Mo", 1.596, 8.457, 4.413], ["Mo", 4.687, 8.493, 4.432], ["Mo", 3.218, 6.272, 4.79], ["Mo", 6.372, 6.251, 4.798], ["Mo", 0.067, 6.247, 4.815], ["Mo", 4.843, 4.128, 5.022], ["Mo", 1.694, 4.099, 5.037], ["Mo", 7.994, 4.108, 5.047], ["Mo", 0.12, 1.883, 5.181], ["Mo", 3.268, 1.895, 5.193], ["Mo", 6.404, 1.898, 5.228], ["Mo", -1.696, 15.477, 5.659], ["Mo", 4.566, 15.374, 5.827], ["Mo", 1.461, 15.42, 5.931], ["Mo", -0.106, 13.3, 5.989], ["Mo", 2.949, 13.246, 6.101], ["Mo", 6.159, 13.34, 6.112], ["Mo", 1.386, 11.018, 6.206], ["Mo", -1.764, 11.047, 6.216], ["Mo", 4.571, 11.119, 6.26], ["Mo", -0.135, 8.786, 6.325], ["Mo", 6.224, 8.737, 6.451], ["Mo", 3.128, 8.728, 6.652], ["Mo", 4.918, 6.559, 7.148], ["Mo", 3.428, 4.301, 7.236], ["Mo", 1.768, 6.386, 7.236], ["Mo", 8.182, 1.884, 7.244], ["Mo", 8.101, 6.582, 7.25], ["Mo", 0.256, 4.172, 7.268], ["Mo", 1.946, 1.903, 7.289], ["Mo", 6.609, 4.403, 7.323], ["Mo", 5.066, 2.183, 7.35], ["C", -1.54, 12.911, 7.359], ["Mo", 0.996, 8.794, 8.412], ["Mo", -1.719, 9.405, 8.458], ["Mo", 2.547, 11.006, 8.481], ["Mo", 5.06, 10.026, 8.484], ["Mo", -0.165, 11.674, 8.503], ["Mo", 4.066, 13.168, 8.549], ["Mo", 1.442, 13.885, 8.59], ["Mo", -1.261, 14.616, 8.643], ["Mo", 6.515, 12.236, 8.69], ["Mo", 5.561, 15.36, 8.805], ["Mo", 6.076, 0.285, 8.961], ["Mo", 3.404, 0.986, 9.23], ["Mo", 0.64, 1.846, 9.413], ["Mo", 7.47, 2.663, 9.48], ["Mo", 2.205, 4.063, 9.555], ["Mo", 4.856, 3.347, 9.588], ["Mo", -0.409, 4.856, 9.685], ["Mo", 3.839, 6.254, 9.727], ["Mo", 6.417, 5.569, 9.736], ["Mo", 1.276, 6.913, 10.106], ["Mo", -1.306, 7.665, 10.219], ["Mo", 5.514, 8.36, 10.298], ["Mo", 2.932, 9.153, 10.463], ["Mo", 0.317, 9.957, 10.62], ["Mo", 7.135, 10.629, 10.696], ["Mo", 4.489, 11.375, 10.749], ["Mo", 1.88, 12.166, 10.781], ["Mo", -0.767, 12.882, 10.848], ["Mo", 6.064, 13.614, 10.935], ["Mo", 3.436, 14.342, 11.011], ["Mo", 0.788, 15.042, 11.117], ["Mo", 1.29, 0.026, 11.271], ["Mo", 8.09, 0.756, 11.375], ["Mo", 5.466, 1.488, 11.49], ["Mo", 2.822, 2.225, 11.616], ["Mo", 0.19, 2.985, 11.729], ["Mo", 7.012, 3.718, 11.824], ["Mo", 4.377, 4.459, 11.891], ["Mo", 1.777, 5.173, 12.014], ["Mo", -0.856, 5.904, 12.149], ["Mo", 5.986, 6.632, 12.236], ["Mo", 3.383, 7.375, 12.356], ["Mo", 0.766, 8.116, 12.507], ["Mo", 7.603, 8.853, 12.616], ["Mo", 4.997, 9.588, 12.719], ["Mo", 2.391, 10.341, 12.821], ["Mo", -0.237, 11.094, 12.916], ["Mo", 6.577, 11.826, 13.004], ["Mo", 3.955, 12.558, 13.087], ["Mo", 1.318, 13.288, 13.174], ["Mo", -1.314, 14.025, 13.277], ["Mo", 5.5, 14.749, 13.383], ["Mo", 2.862, 15.474, 13.478], ["Mo", 3.385, 0.454, 13.59], ["Mo", 0.739, 1.185, 13.7], ["Mo", 7.559, 1.917, 13.804], ["Mo", 4.931, 2.653, 13.91], ["Mo", 2.308, 3.391, 14.013], ["Mo", -0.321, 4.126, 14.121], ["Mo", 6.504, 4.859, 14.232], ["Mo", 3.893, 5.597, 14.333], ["Mo", 1.279, 6.333, 14.451], ["Mo", -1.346, 7.069, 14.566], ["Mo", 5.49, 7.808, 14.676], ["Mo", 2.883, 8.55, 14.787], ["Mo", 0.262, 9.295, 14.898], ["Mo", 7.089, 10.031, 15.007], ["Mo", 4.47, 10.769, 15.11], ["Mo", 1.85, 11.508, 15.211], ["Mo", -0.782, 12.243, 15.31], ["Mo", 6.039, 12.972, 15.411], ["Mo", 3.405, 13.704, 15.509], ["Mo", 0.776, 14.438, 15.611], ["Mo", -1.861, 15.164, 15.715]], "upper_crystal": {"fills_the_heights_above_A": 15.767, "vectors_A": [[-9.4523, 0.0, 0.0], [3.1508, -15.7539, 0.0], [-2.6256, 0.7352, 0.105]], "atoms_A": [["Mo", 1.29, -0.59, 15.715]]}}, "run_times": ["relaxations of the guest in the boundary's holes, on the learned potential PET-MAD (296 atoms): 658 s on 32 vCPUs (AMD EPYC).", "r²SCAN relaxation of the boundary with its guest, in our DFT code (296 atoms): 31 s on one H200.", "r²SCAN single points of the grains' perfect crystals, in our DFT code, 2 runs (1 atoms): 7 to 11 s each on one H200.", "r²SCAN relaxation of the clean boundary, in our DFT code (294 atoms): 13 s on one H200.", "relaxations of the guest in the perfect crystal's holes, on the learned potential PET-MAD (145 atoms): 44 s on 32 vCPUs (AMD EPYC).", "r²SCAN relaxation of the guest in the perfect crystal, in our DFT code, 2 runs (144 to 145 atoms): 14 to 24 s each on one H200.", "r²SCAN single point of the perfect supercell, in our DFT code, 2 runs (144 atoms): 8 to 79 s each on one H200.", "r²SCAN single point of the guest in the perfect crystal, in our DFT code (145 atoms): 89 s on one H200.", "PBEsol relaxation of the bulk, in our DFT code (1 atoms): 7 s on 16 vCPUs (AMD EPYC).", "PBEsol single point of the guest in the perfect crystal, in our DFT code (145 atoms): 55 s on one H200.", "PBEsol single point of the perfect supercell, in our DFT code (144 atoms): 38 s on one H200.", "RPBE relaxation of the bulk, in our DFT code (1 atoms): 9 s on 16 vCPUs (AMD EPYC).", "RPBE single point of the guest in the perfect crystal, in our DFT code (145 atoms): 60 s on one H100.", "RPBE single point of the perfect supercell, in our DFT code (144 atoms): 38 s on one H200.", "r²SCAN single point of the bicrystal with its guests, in our DFT code (296 atoms): 156 s on one H200.", "PBEsol single point of the bicrystal with its guests, in our DFT code (296 atoms): 100 s on one H200.", "PBEsol single points of the grains' perfect crystals, in our DFT code (1 atoms): 12 s on one H200.", "RPBE single point of the bicrystal with its guests, in our DFT code (296 atoms): 87 s on one H200.", "RPBE single points of the grains' perfect crystals, in our DFT code (1 atoms): 12 s on one H200.", "r²SCAN single point of the bicrystal, in our DFT code (294 atoms): 154 s on one H200.", "PBEsol single point of the bicrystal, in our DFT code (294 atoms): 83 s on one H200.", "RPBE single point of the bicrystal, in our DFT code (294 atoms): 97 s on one H100.", "r²SCAN transmission in our DFT code, 2 runs (436 to 437 atoms): 521 to 522 s each on one H200.", "PBEsol transmission in our DFT code (437 atoms): 815 s on one H100.", "LAK transmission in our DFT code, 2 runs (436 to 437 atoms): 591 to 601 s each on one H200.", "PBEsol transmission in our DFT code (436 atoms): 451 s on one H200.", "r²SCAN relaxation of the boundary with its guests taken out again, in our DFT code (294 atoms): 25 s on one H100."]}